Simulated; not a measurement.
{"formula": "Hf2Cu2Sn", "space_group": "Cmmm", "property": "orbital make-up of the electronic states", "method": {"name": "r²SCAN, with Löwdin's projections of the states", "program": "our DFT code", "known_error": "In our tests on 61 crystals, our DFT code and VASP agreed within 0.05 eV on a centre and 1 point on a share nine times in ten, but another choice of orbitals often changes a share by 10 to 60% of itself, and typically moves a centre by 0.1 eV, or by 0.3 for an early metal's d and 0.7 for a metal's p."}, "notes": ["Our DFT code projects the states on free atoms' orbitals, made orthogonal by Löwdin's method, and our own script averages over energy, so counts and shares are approximate.", "A shell's centre is the mean energy of the middle 80% of its filled states, over all its element's atoms, and its marks are the means around their 10% and 90% points. Its count includes its share of the bonds, so a formally empty shell has one too.", "Energies are from the Fermi level, and states are counted down to −12 eV, or −17 for Hf 5d, Sn 5s and Sn 5p. A shell may have gaps between its marks, so its centre is a mean and needn't be a level. Weight in a distant band can pull a mark far out, and the centre too.", "Densities of states are of both spins, and are converged to about 5%, except beside narrow peaks and in dips. Those at the Fermi level are averaged over about 0.1 eV, so beside a steep edge they take in its tail.", "The rest of the states lies in shells that aren't named, such as most elements' outer s, or in no orbital, as between the atoms. Most metals' empty p shells aren't projected on, so their neighbours' counts and shares take in part of that weight.", "These states are calculated without spin–orbit coupling, which would split Hf 5d and Sn 5p."], "structure": {"cell": {"a": 4.179, "b": 13.043, "c": 3.217}, "sites": [["Hf", "4i", 0, 0.1315, 0], ["Cu", "4j", 0, 0.2998, 0.5], ["Sn", "2c", 0.5, 0, 0.5]], "relaxed_in": "r²SCAN", "starting_structure": "a calculated one from the Alexandria database"}, "values": {"filled_shells": {"Hf 5d": {"electrons_per_atom": 3.2, "centre_eV": -2.32, "lower_mark_eV": -5.6, "upper_mark_eV": -0.3}, "Cu 3d": {"electrons_per_atom": 9.6, "centre_eV": -3.72, "lower_mark_eV": -4.6, "upper_mark_eV": -2.7}, "Sn 5s": {"electrons_per_atom": 1.3, "centre_eV": -8.19, "lower_mark_eV": -10.1, "upper_mark_eV": -3.4}, "Sn 5p": {"electrons_per_atom": 3.1, "centre_eV": -3.41, "lower_mark_eV": -6.6, "upper_mark_eV": -1.0}}, "states_at_the_fermi_level_per_eV_per_atom": 0.72, "mean_states_per_eV_per_atom_in_ranges_from_the_fermi_level": {"−1.5 to 0 eV": 0.58, "−0.3 to 0 eV": 0.71, "0 to 0.3 eV": 0.65, "0 to 1.5 eV": 0.48}, "shares_at_the_fermi_level_percent": {"Hf 5d": 70, "Cu 3d": 12, "Sn 5p": 7, "Sn 5s": 1, "the rest": 11}, "states_at_the_fermi_level_per_eV_per_atom_of_its_element": {"Hf 5d": 1.26, "Cu 3d": 0.21, "Sn 5s": 0.028, "Sn 5p": 0.25}}, "ground_state": {"method": "r²SCAN", "program": "our DFT code", "energy_above_hull_meV_per_atom": 52, "magnetic_order": "none"}, "notes_on_the_results": {"notes": ["Within 1.5 eV of the Fermi level the density of states, per eV and atom and averaged over about 0.1 eV, is highest (0.73) at −0.05 eV. Within 1.5 eV of the Fermi level it is lowest (0.34) at +0.65 eV.", "The remaining notes are on the crystal's structure and ground state.", "The crystal lies 52 meV per atom above another structure of this formula, one from Alexandria in space group P4/mbm."]}, "run_times": {"this_property": ["Our DFT code, r²SCAN single point with density of states (5 atoms, 891 k-points, 5,780-point k-mesh for the density of states): 23 s on 16 vCPUs (AMD EPYC)."]}}